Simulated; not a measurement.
{"formula": "Sc3AgGa", "space_group": "Cmcm", "property": "plasma frequency and Fermi velocity", "method": {"name": "r²SCAN", "program": "The DFT code and BoltzTraP2 26.3.1", "known_error": "In our tests on 28 metals, its plasma frequencies missed the measured ones by 13% in the median and were mostly too high, most of all in the magnets Fe and FeSn, at 1.7 and 2.6 times the measured."}, "notes": ["BoltzTraP2 interpolated the bands from 3220 irreducible k-points. The sums over the Fermi surface are at 300 K, without spin–orbit coupling. The plasma frequency is Drude's, unscreened. All electrons are taken to have one mean free path λ, which isn't calculated. Correlations that make electrons heavier are left out.", "These are the figures of the magnetic order that is given, and can change much with that order.", "The remaining notes are on the crystal's structure and ground state.", "r²SCAN can give a metal moments that are too large, or that the real one lacks, and can choose the wrong order."], "caution": "The crystal's structure or ground state is in some doubt; see the notes after the results.", "structure": {"cell": {"a": 4.803, "b": 17.84, "c": 4.804}, "sites": [["Sc", "4c", 0, 0.0601, 0.25], ["Sc", "4c", 0, 0.2495, 0.25], ["Sc", "4c", 0, 0.4383, 0.25], ["Ag", "4c", 0, 0.6524, 0.25], ["Ga", "4c", 0, 0.8457, 0.25]], "relaxed_in": "r²SCAN", "starting_structure": "a calculated one from the Alexandria database"}, "values": {"plasma_frequency_eV": 2.44, "rms_fermi_velocity_1e5_m_per_s": 2.7, "resistivity_times_mean_free_path_1e-16_ohm_m2": 26.1, "lowest_plasma_frequency_eV": 1.86, "highest_plasma_frequency_eV": 2.73, "resistivity_times_mean_free_path_along_best_axis_1e-16_ohm_m2": 22.7, "resistivity_times_mean_free_path_along_worst_axis_1e-16_ohm_m2": 33.4, "spin_polarisation_of_current_percent": -6}, "ground_state": {"method": "r²SCAN", "program": "dft", "energy_above_hull_meV_per_atom": 48, "magnetic_order": "ferromagnetic", "kind_of_order_is_decided_in_this_method": false}, "notes_on_the_results": {"notes": ["The plasma frequency is 2.73 eV along c, 2.63 along a and 1.86 along b, with a root mean square of 2.44.", "The resistivity times λ is 22.7 × 10⁻¹⁶ Ω m² along c, 24.4 along a and 33.4 along b, with a harmonic mean of 26.1.", "The mean plasma frequency is 1.67 eV for the majority spin and 1.78 eV for the minority spin, which add in squares. In these sums the two spins have 0.47 and 0.17 states per eV and atom, with root-mean-square velocities of 2.16 and 3.81 × 10⁵ m/s. With one relaxation time, the current's spin polarisation is 6%, in favour of the minority spin.", "The remaining notes are on the crystal's structure and ground state.", "The magnetic order is undecided, since the lowest states are too close to rank with confidence."]}, "run_times": {"this_property": ["r²SCAN single point with band energies, 14 runs (10 atoms, 400 k-points, spin-polarised): from 20 s (bands at 79 k-points) to 51 s (bands at 644 k-points) on 16 vCPUs (AMD EPYC), summing to 8.9 min.", "BoltzTraP2, band interpolation and Boltzmann transport, 4 runs (10 atoms, 16 bands): from 4 s (79 irreducible k-points) to 9 s (1,190 irreducible k-points) on 4 vCPUs (AMD EPYC), summing to 23 s.", "BoltzTraP2, band interpolation and Boltzmann transport (10 atoms, 16 bands, 3,220 irreducible k-points): 35 s on 32 vCPUs (AMD EPYC).", "Together these used 2.7 vCPU-hours."]}}